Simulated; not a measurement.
{"fragment": "N2", "formula": "N2", "covered_by": "Al(CH3)*, 5 in the cell, or 5.5 a nm²", "face": "CoAl(110)", "about": "Part of a network of reactions for the thermal atomic layer deposition of CoAl on itself. The slab was cut from the crystal at rev-vdW-DF2's lattice (a = 2.839 Å), and is 6.2 Å thick, with its lowest 50% of atoms held and Al and Co outermost. It's the face that NiAl and RhAl have lowest in rev-vdW-DF2, and its surface energy is 5% above that of CoAl's own lowest, (210), at the middle of the film's range of chemical potentials. In rev-vdW-DF2's tests of this slab with Cl, CO and an adatom, a finer k-mesh than the energies' moved an energy of adsorption by up to 0.02 eV (0.8%), a wider cell (where the site was the same) by 0.006 eV (0.3%), and more held layers by 0.04 eV (1.9%), where the percentages are of those energies' mean size. The clean slab has no moment in rev-vdW-DF2, but r²SCAN+rVV10 has a magnetic state that is 41 meV an atom lower, which isn't used.", "method": "Plane-wave PAW DFT in our DFT code. rev-vdW-DF2 made the structures and vibrations, from starts that learned potentials proposed, and r²SCAN+rVV10, optB88-vdW and RPBE are single points on those structures. optB88-vdW is close kin to rev-vdW-DF2, so their agreement shows little. RPBE has no dispersion, so it binds large fragments too weakly, to the slab and to each other. A star marks what is adsorbed. Energies are electronic, with no zero-point energy unless they say so. PET-MAD ran with D3 dispersion. The slab is Al32Co32, with its lowest 32 atoms held, in a cell of 0.91 nm² by 25 Å, with a dipole correction. Its k-mesh is 2×2 shifted for structures and 3×3 shifted for energies, which are extrapolated from a Gaussian smearing of 0.2 eV. Each energy had a search for lower electronic states. rev-vdW-DF2's also tested for a magnet, and the other methods have spin only where it found one. In a bond or a structure the slab's atoms are marked (s) and the layer's (l), and z is from the slab's highest atom under the layer alone. Atoms count as bonded within 1.22 times the sum of their covalent radii plus 0.1 Å, and hollows of different stacking aren't told apart. Wavenumbers are with the slab held still, so by the reduced mass the stretch of a bond to one of its atoms is too low, by up to about half where that atom is much the lighter. The layer is held still too, so the stretch of a heavy atom's bond to one of its light atoms can be several times too low. The layer's copies are spectators, and whatever the equation names is added to them. Every structure has that same count, which stay whole on the slab but are arranged anew, and its energy is taken against the layer alone, as its own search arranged it, which needn't be the lowest way. What is added can squeeze the spectators into the rest of a small cell, which can cost more than on a wide face at this coverage. Only a metal atom that is added, bare or in a complex, may bond to spectators, and not if one of its ligands is their like. Any other bond to one counts as another species, and so as another step. Whether such a layer would form, or last at a process's temperature, isn't tested here.", "the_layer_alone_in_rev-vdW-DF2": {"copies_by_their_bonds": {"Al to 2 Al and 2 Co": 5}, "contacts_of_bonding_length_between_copies": {"Al–Al": 2}}, "known_errors": ["Against 9 binding energies of H, O and small molecules on Ru, Rh and Ir, derived from measurements, the mean absolute error was 0.33 eV (29% of the mean size) in rev-vdW-DF2, 0.49 (43%) in r²SCAN+rVV10, 0.33 (29%) in optB88-vdW and 0.29 (25%) in RPBE. In rev-vdW-DF2, all of them were too strong. RPBE's error is mostly that of NH₃ and two alkanes, which it binds too weakly or not at all. In rev-vdW-DF2, 7 differences between them of over 0.2 eV (0.61 on average) were 25% off, and 100% had the right sign. So rev-vdW-DF2 missed our pass mark (0.2 eV and 25%, with differences under 50% off and 85% right in sign). Trends between faces are barely tested. No measured case had a halogen, a precursor or a large ligand, or was on Mo or a compound.", "That check is of clean faces. Among spectators only two values were checked, water's binding among O on Ru and CO's barrier to burning among O on Rh (with 0.44 of a layer, against the measured 0.5), and the mean absolute error was 0.18 eV (20% of the mean size) in rev-vdW-DF2, 0.33 (37%) in r²SCAN+rVV10, 0.18 (21%) in optB88-vdW and 0.27 (30%) in RPBE. These are too few for a pass.", "A lower arrangement may exist. A fragment that is no step's reactant has seldom had such a start.", "Of 161 random states and tops on covered faces, a search twice as long from another seed found one lower by over 0.1 eV for 29 (18%), by 1.12 eV at most, and only a higher one for 25. It found one for 1 of the 2 that had none.", "In 14 random cases with no spin in the narrower cells, VASP's r²SCAN+rVV10 gave the saddles' heights over their two ends within 0.008 eV of this program's on average (1.0% of their mean size), and 0.04 eV at worst."], "search": "The learned potential PET-MAD relaxed 72 starts, and then 32 changes to the lowest. Another learned potential relaxed the lowest again. DFT relaxed 2 of the proposed structures.", "reaction": "N2(g) → N2*", "its_energy_eV": {"covered": {"rev-vdW-DF2": -0.94, "r²SCAN+rVV10": -1.08, "optB88-vdW": -0.93, "RPBE": -0.35, "range": "0.73 eV, 88% of their mean size (0.15 eV without RPBE)", "signs": "agree"}, "clean": {"rev-vdW-DF2": -0.94, "r²SCAN+rVV10": -1.07, "optB88-vdW": -0.91, "RPBE": -0.5}}, "rise_from_the_clean_face_eV": {"rev-vdW-DF2": 0.0, "r²SCAN+rVV10": -0.02, "optB88-vdW": -0.02, "RPBE": 0.15, "range": "0.17 eV, of values near zero (0.02 eV without RPBE)", "signs": "too near zero to tell"}, "in_rev-vdW-DF2": {"bonded": "N to 1 Co", "bonded_on_the_clean_face": "N to 1 Co", "bonds_to_the_slab_Å": {"N1–Co(s)": [1.77]}, "own_bonds_Å": {"N1–N2": 1.13}, "bader_charge_e": -0.38, "bader_charges_e": {"N1": -0.34, "N2": -0.05}, "work_function_eV": {"the_layer_alone": 4.3, "with_it": 4.41}, "wavenumbers_cm-1": "76 96 393 398 410 2074", "to_the_nearest_spectators_Å": ["N1–Al(l) 4.08", "N1–Al(l) 4.11", "N1–Al(l) 4.19"], "structure_Å": "N1 0.00 0.00 1.74; N2 -0.02 0.02 2.87; Co(s) 0.03 -0.03 -0.03; Al(l) -2.33 -3.35 1.74; Al(l) 2.37 3.36 1.75; Al(l) 3.97 -1.36 1.74"}, "doubts": ["Some of these results are doubtful; see the notes after them."], "notes_on_the_results": {"doubts": ["The layer alone had the program's warning on its electronic state: unconfirmed nonmagnetic state."]}, "run_times": ["a search for a fragment's layers with the learned potential PET-MAD (119 atoms): 3,109 s on 16 vCPUs (AMD EPYC).", "anneals by molecular dynamics, and relaxations with a learned potential, and not DFT (89 atoms): 102 s on one shared H100.", "relaxations with a learned potential, and not DFT, 2 runs (89 to 91 atoms): 1 s each on one shared H100.", "rev-vdW-DF2 relaxation of a slab in our DFT code, 7 runs (89 to 91 atoms): 77 to 278 s each on 16 vCPUs (AMD EPYC, Intel Xeon).", "rev-vdW-DF2 single point on a slab in our DFT code, with a search for lower electronic states, 3 runs (89 to 91 atoms): 30 to 1,458 s each on 16 vCPUs (AMD EPYC, Intel Xeon).", "a search for a fragment's poses with the learned potential PET-MAD (66 atoms): 184 s on 16 vCPUs (AMD EPYC).", "a search for a fragment's poses among spectators with the learned potential PET-MAD (91 atoms): 627 s on 16 vCPUs (Intel Xeon).", "r²SCAN+rVV10 single point on a slab in our DFT code, with a search for lower electronic states, 2 runs (89 to 91 atoms): 124 to 188 s each on 16 vCPUs (AMD EPYC, Intel Xeon).", "optB88-vdW single point on a slab in our DFT code, with a search for lower electronic states, 2 runs (89 to 91 atoms): 28 to 36 s each on 16 vCPUs (AMD EPYC).", "RPBE single point on a slab in our DFT code, with a search for lower electronic states, 2 runs (89 to 91 atoms): 25 to 34 s each on 16 vCPUs (AMD EPYC).", "rev-vdW-DF2 force constants of an adsorbate by finite differences in our DFT code (91 atoms): 172 s on 16 vCPUs (Intel Xeon)."]}